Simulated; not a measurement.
{"formula": "Cs3NaPt2(CN)8·3H2O", "space_group": "C2/c", "property": "surface energy and band edges", "of": {"face": "(1 1 -1)", "terminations": ["N (out of N2H), with C (out of C2HO2) at 0.47 Å, half a plane of Na2Pt2C2N2 at 1.15 Å, C at 1.52 Å, CsNH at 1.71 Å, CO (out of C2HO2) at 2.07 Å, N (out of N2H) at 2.47 Å and H at 2.73 Å beneath it as cut", "NH (out of N2H), with CHO (out of C2HO2) at 0.46 Å, half a plane of Na2Pt2C2N2 at 1.20 Å, C at 1.57 Å, CsNH at 1.76 Å, CHO2 (out of C2HO2) at 2.10 Å, NH (out of N2H) at 2.53 Å and H at 2.78 Å beneath it as cut"]}, "method": {"name": "r²SCAN+rVV10 on a slab", "program": "dft"}, "notes": ["The cut isn't flat, but goes round some atoms.", "The slab's two sides differ, so its energy and stress are their means, and any pair of numbers is in the order of the terminations.", "The slab is bare and stoichiometric. A learned potential (PET-OMat) chose its cut and starting positions, from which r²SCAN+rVV10 relaxed it, with its middle held.", "The values leave out spin–orbit coupling.", "The remaining notes are on the crystal's structure and ground state.", "In our tests on compounds of Rh, Ir, Pd, Pt or Au with oxygen or a halogen, the gap in r²SCAN+rVV10 was typically 30 to 50% narrower than HSE06's, which may itself be too wide.", "With spin–orbit coupling a gap in r²SCAN+rVV10 is usually too narrow, so it needn't be nearer the real one than the gap without."], "caution": "Some of these results are doubtful; see the notes after them.", "values": {"mean_surface_energy_J_per_m2": null, "ionisation_energy_eV": null, "electron_affinity_eV": null}, "structure": {"cell": {"a": 17.391, "b": 6.99, "c": 18.188, "beta": 118.66}, "sites": [["Cs", "4e", 0, 0.6728, 0.25], ["Cs", "8f", 0.1118, 0.2657, 0.4826], ["Na", "4c", 0.25, 0.25, 0], ["Pt", "8f", 0.2348, 0.0181, 0.7427], ["C", "8f", 0.1096, 0.0297, 0.6574], ["C", "8f", 0.1414, 0.4786, 0.1696], ["C", "8f", 0.1973, 0.0171, 0.8295], ["C", "8f", 0.2264, 0.4858, 0.3431], ["O", "4e", 0, 0.2459, 0.25], ["O", "8f", 0.1157, 0.261, 0.9983], ["N", "8f", 0.0354, 0.0484, 0.6107], ["N", "8f", 0.069, 0.4729, 0.1164], ["N", "8f", 0.1734, 0.017, 0.8794], ["N", "8f", 0.2019, 0.4913, 0.3924], ["H", "8f", 0.0504, 0.1628, 0.2697], ["H", "8f", 0.0634, 0.191, 0.959], ["H", "8f", 0.103, 0.3016, 0.0423]], "relaxed_in": "r²SCAN+rVV10", "starting_structure": "a measured one from the Crystallography Open Database", "slab": {"atoms": 124, "thickness_A": 12.7, "surface_cell": {"a": 9.37, "b": 16.34, "gamma": 94.7}}}, "ground_state": {"method": "r²SCAN+rVV10", "program": "dft", "energy_above_hull_meV_per_atom": 98, "magnetic_order": "none"}, "notes_on_the_results": {"notes": ["More than 3.5 Å below the face, neighbouring atoms move 0.8 Å against each other as the slab relaxes, so it may no longer be a piece of this crystal. So its figures are unreliable, and none is given as a value.", "The cut breaks 7.9 Cs–N (3.18 to 3.79 Å), 2.6 Na–N (2.50 to 2.54 Å), 0.7 Cs–O (3.32 Å) and 0.7 Na–O (2.32 Å) bonds per nm², besides 2.0 Cs–O (3.69 Å) and 1.3 Cs–C (3.65 Å) contacts and 1.3 H···N (1.86 to 2.09 Å) hydrogen bonds, for the two new faces together.", "The remaining notes are on the crystal's structure and ground state.", "Its volume ends 5% smaller than in the measured structure from which it began.", "The ground state's band edges weren't searched for again with spin–orbit coupling, so its gap with that may be too wide."], "on_the_method": {"known_error": "None applies, since it gives no value."}}, "run_times": {"this_property": ["The learned potential PET-OMat, first guess at the structure, which DFT may not use (62 atoms): 21 s on 4 vCPUs (AMD EPYC).", "The learned potential PET-OMat, screening and relaxations of candidate slabs, 6 runs: from 10 s (at most 128 atoms) to 29 min (at most 128 atoms, 10 faces) on 16 vCPUs, summing to 69 min.", "r²SCAN+rVV10 single point, 22 runs: from 13 s (62 atoms, 24 k-points) to 4.2 min (310 atoms, 4 k-points, cell with vacuum) on 16 vCPUs, summing to 39 min.", "r²SCAN+rVV10 relaxation in a fixed cell, 10 runs (cell with vacuum): from 49 s (124 atoms, 3 k-points, 9 steps) to 2.5 min (186 atoms, 2 k-points, 7 steps) on 16 vCPUs, summing to 15 min.", "r²SCAN+rVV10 single point with band energies, 5 runs: from 8 s (62 atoms, 15 k-points, bands at 1 k-point) to 12 min (310 atoms, 4 k-points, bands at 10 k-points, cell with vacuum) on 16 vCPUs, summing to 27 min.", "HSE06 single point with band energies (62 atoms, 9 k-points, bands at 1 k-point): 28 s on 32 vCPUs (Intel Xeon).", "HSE06 single point, 4 runs (cell with vacuum): from 2.1 min (124 atoms, 2 k-points) to 2.4 min (186 atoms, 1 k-point) on 16 vCPUs (AMD EPYC), summing to 9.1 min.", "Together these used 43 vCPU-hours.", "These runs were for 8 cuts of its faces together."]}}